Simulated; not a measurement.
{"formula": "Sn3TeS8", "space_group": "R-3m", "property": "effective masses", "method": {"name": "r²SCAN+rVV10 without spin–orbit coupling or phonons, as the bare bands' conductivity masses, averaged over each edge's carriers at 300 K", "program": "The DFT code and BoltzTraP2 26.3.1"}, "notes": ["A carrier's mass is the harmonic mean over directions.", "The distance to the next band is the least at one k-point, among the states within 0.1 eV of the edge.", "Coordinates of k are in the reciprocal axes of the conventional cell.", "The remaining notes are on the crystal's structure and ground state.", "Without spin–orbit coupling, a narrow gap in r²SCAN+rVV10 of a compound of Sb, Te, Hg or Tl can be too wide as well as too narrow."], "caution": "Some of these results are doubtful; see the notes after them.", "values": {"electron_mass_mₑ": 0.44, "electron_masses_by_direction_mₑ": {"in the ab plane": 0.38, "along c": 0.62}, "electron_density_of_states_mass_mₑ": 0.71, "effective_density_of_conduction_states_at_300_K_per_cm3": 1.5e+19, "conduction_bottom_at": "Γ", "distance_to_the_next_conduction_band_eV": 0.0, "hole_mass_mₑ": 0.87, "hole_masses_by_direction_mₑ": {"in the ab plane": 0.64, "along c": 2.9}, "hole_density_of_states_mass_mₑ": 3.7, "effective_density_of_valence_states_at_300_K_per_cm3": 1.8e+20, "valence_top_at": "near k = (0.29, 0.42, 0.5)", "distance_to_the_next_valence_band_eV": 0.81}, "structure": {"cell": {"a": 7.395, "c": 18.018}, "sites": [["Sn", "9d", 0.5, 0, 0.5], ["Te", "3b", 0, 0, 0.5], ["S", "6c", 0, 0, 0.2472], ["S", "18h", 0.1612, 0.8388, 0.0838]], "relaxed_in": "r²SCAN+rVV10", "starting_structure": "a calculated one from the Alexandria database"}, "ground_state": {"method": "r²SCAN+rVV10", "program": "dft", "energy_above_hull_meV_per_atom": 34, "magnetic_order": "none"}, "notes_on_the_results": {"notes": ["Two bands meet at the conduction bottom.", "The gap of these bands, 0.53 eV, is well under HSE06's with spin–orbit coupling, 0.97, so their edges may be other states than the real ones, or have other shapes.", "The remaining notes are on the crystal's structure and ground state.", "The crystal's relaxation began in space group C2/m with 12 atoms in the primitive cell, and ended within 0.03 Å of the higher symmetry of space group R-3m."], "on_the_method": {"known_error": "These bands' gap is far from HSE06's, which our tests don't cover, and a light band's mass can then be off by a factor of two or more."}}, "run_times": {"this_property": ["r²SCAN+rVV10 single point with band energies, 6 runs (12 atoms, 72 k-points): from 7 s (bands at 57 k-points) to 22 s (bands at 252 k-points) on 16 vCPUs (AMD EPYC), summing to 92 s.", "BoltzTraP2, band interpolation and Boltzmann transport (12 atoms, 3 bands, 767 irreducible k-points): 22 s on 4 vCPUs (AMD EPYC).", "Together these used 26 vCPU-minutes."]}}